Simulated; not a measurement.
{"formula": "HfTcCoSn", "space_group": "F-43m", "property": "band gap", "method": {"name": "HSE06, without phonons or spin–orbit coupling", "program": "dft", "known_error": "In our tests on 44 magnetic insulators of 3d metals, HSE06 missed the measured gap, mostly an edge of absorption, by 0.7 eV on average, and was usually too wide."}, "notes": ["Whether the gap is direct is judged in the zone of the magnetic cell, which is twice as large as the crystal's primitive cell and folds its bands.", "HSE06 can open a false gap in a magnetic chalcogenide, pnictide or intermetallic compound of V, Cr, Fe, Co or Ni that is really a metal, or make a real gap far too wide: in one of our tests three times the measured one.", "HSE06 with spin–orbit coupling isn't set up here for magnets.", "Spin–orbit coupling, which is left out, may change this gap.", "The remaining notes are on the crystal's structure and ground state.", "r²SCAN puts the magnetic metals Cr, Fe and Co too low in energy beside many of their compounds, so one that has been made can seem unstable, most of all where that element is among its competing phases. r²SCAN puts grey tin, the reference for Sn, about 0.1 eV per atom too far below white tin, the metal (against the real difference in Mehl et al., arXiv:2010.07168). So a metal's formation energy can be about 0.1 eV too high for each Sn atom, as our fit to measured intermetallics also finds, with a wide scatter. That changes its energy above the hull only where elemental Sn is a competing phase."], "caution": "The crystal's structure or ground state is in some doubt; see the notes after the results.", "structure": {"cell": {"a": 6.347}, "sites": [["Hf", "4a", 0, 0, 0], ["Tc", "4c", 0.25, 0.25, 0.25], ["Co", "4d", 0.75, 0.75, 0.75], ["Sn", "4b", 0.5, 0.5, 0.5]], "relaxed_in": "r²SCAN", "starting_structure": "a calculated one from the Open Quantum Materials Database"}, "values": {"band_gap_eV": 0.33, "gap_type": "indirect", "least_direct_gap_eV": 0.76, "band_gap_with_spin_orbit_eV": null, "sizes_of_the_largest_moments_within_atomic_spheres_μB": {"Co": 1.45}}, "ground_state": {"method": "r²SCAN", "program": "dft", "energy_above_hull_meV_per_atom": 71, "band_gap_eV": 0.0, "band_gap_with_spin_orbit_eV": 0.0, "magnetic_order": "antiferromagnetic"}, "notes_on_the_results": {"notes": ["The remaining notes are on the crystal's structure and ground state.", "Only some starts reach its moments, and DFT often gives such a metal moments that the real one lacks, so this one's may not be real."]}, "run_times": {"this_property": ["HSE06 single point with band energies, 3 runs (8 atoms, 108 k-points, spin-polarised): from 71 s (bands at 1 k-point) to 88 s (bands at 3 k-points) on 16 vCPUs (Intel Xeon), summing to 4.1 min.", "HSE06 single point (8 atoms, 108 k-points, spin-polarised): 39 s on 16 vCPUs (Intel Xeon).", "Together these used 76 vCPU-minutes."]}}